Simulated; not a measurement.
{"formula": "Pd2Au5In", "space_group": "Pbam", "property": "Bader charges", "method": {"name": "r²SCAN, with Bader's analysis of the density", "program": "our DFT code", "known_error": "In our tests on over 100 crystals, our DFT code's and VASP's mean charges of an element differed by 0.01 e in the median, and by about 0.3 e at most, in perchlorates, where our DFT code's match a calculation with all the electrons."}, "notes": ["Sites are numbered by element in the order of the structure's list, and are given only where an element's atoms differ by 0.05 e or more.", "A Bader charge is not an oxidation state: in a salt it's usually smaller, and in an alloy it also counts how the atoms share the space.", "Our own script averages the atoms' charges, and gives any maximum of the density on a bond between two like atoms of a non-metal or metalloid to those atoms.", "Electrons between the atoms, as in an electride, count as an atom's unless the density has a maximum there.", "The values leave out spin–orbit coupling."], "structure": {"cell": {"a": 5.808, "b": 11.611, "c": 4.063}, "sites": [["Pd", "4g", 0.2323, 0.3806, 0], ["Au", "2b", 0, 0, 0.5], ["Au", "4g", 0.2335, 0.129, 0], ["Au", "4h", 0.017, 0.7499, 0.5], ["In", "2d", 0, 0.5, 0.5]], "relaxed_in": "r²SCAN", "starting_structure": "a calculated one from the Alexandria database"}, "values": {"mean_charges_e": {"Pd": -0.05, "Au": -0.17, "In": 0.94}, "charges_of_unlike_sites_e": {"Au1": -0.21, "Au2": -0.18, "Au3": -0.14}, "mean_basin_volumes_Å3": {"Pd": 16.0, "Au": 18.1, "In": 14.6}}, "ground_state": {"method": "r²SCAN", "program": "our DFT code", "energy_above_hull_meV_per_atom": 9, "magnetic_order": "none"}, "run_times": {"this_property": ["Our DFT code, r²SCAN single point with Bader charges (16 atoms, 324 k-points): 24 s on 16 vCPUs (Intel Xeon)."]}}